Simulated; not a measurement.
{"formula": "NaLi3NiTeO6", "space_group": "C2", "property": "relaxed structure and formation energy", "method": {"name": "r²SCAN+U (U = 2.4 eV on Ni)", "program": "dft", "known_error": "On oxides and halides with a U in our tests, it missed measured formation enthalpies by 0.03 eV per atom and volumes by 1% on average. Its competing phases and elements may have used any of our builds. Put on one zero, their energies agreed within 0.13 meV per atom in nine of ten, but about one magnetic run in fifty ended in another state."}, "notes": ["A learned potential took the relaxation's first steps, and DFT finished it. No distortion of lower symmetry was looked for, except any that an order of spins or orbitals brings, so the crystal may be unstable against one.", "The values with spin–orbit coupling rest on a further run, with no atom moved and the spins started along c. All the others leave it out.", "The hull is built from a list of measured and predicted phases of these elements, in the same method. Most of those were relaxed by a learned potential and then loosely by DFT, which in a few left the potential's cell as it was.", "The energies of the metals with a U, and of O₂, F₂ and Cl₂, each have a shift that is fitted to measured formation enthalpies.", "A label such as Li1 counts that element's sites, in the structure's order.", "Our list of phases has no other structure of this formula, so none was compared.", "Its gap is called direct or indirect in the zone of the magnetic cell, which is twice as large as the crystal's primitive cell and folds its bands.", "In our tests on oxides of divalent Mn or Ni, the gap in r²SCAN with a U was mostly too narrow, by up to 1.8 eV.", "r²SCAN+U can choose the wrong magnetic order, or give one to a crystal that really has none."], "values": {"formation_energy_eV_per_atom": -1.813, "energy_above_hull_meV_per_atom": 31, "band_gap_eV": 3.27, "gap_is_direct": false, "least_direct_gap_eV": 3.37, "density_g_per_cm3": 4.61, "volume_Å3_per_atom": 9.79, "magnetic_order": "antiferromagnetic", "kind_of_order_is_decided_in_this_method": true, "net_moment_μB_per_formula_unit": 0.0, "formation_energy_with_spin_orbit_eV_per_atom": -1.807, "band_gap_with_spin_orbit_eV": 3.27, "dimensions_of_bonding": 3, "is_polar": true, "nearest_neighbours_Å": {"Te–O": 1.93, "Li–O": 2.02, "Ni–O": 2.09, "Na–O": 2.25}, "neighbours": {"Na": "6 O (2 at 2.25, 2 at 2.26 and 2 at 2.28 Å) [NaO₆ octahedron, angles 79 to 98°]", "Li1, Li2 and Li3": "6 O at 2.02 to 2.37 Å [LiO₆ octahedron, uneven bonds, angles 81 to 100°]", "Ni": "6 O (2 at 2.09, 2 at 2.11 and 2 at 2.12 Å) [NiO₆ octahedron, angles 78 to 96°]", "Te": "6 O (2 at 1.93, 2 at 1.94 and 2 at 1.95 Å) [TeO₆ octahedron, angles 86 to 96°]", "O1, O2 and O3": "1 Te at 1.93 to 1.95 Å, 3 Li at 2.02 to 2.37 Å, 1 Ni at 2.09 to 2.12 Å and 1 Na at 2.25 to 2.28 Å"}, "shortest_distances_of_other_pairs_Å": {"Li–Li": 2.97, "Na–Li": 2.99, "Li–Ni": 2.99, "Na–Ni": 3.05}, "lowest_mixture_of_other_formulas": [{"formula": "Li4NiTeO6", "space_group": "C2", "share_of_atoms": 0.75, "formation_energy_eV_per_atom": -1.888, "structure_is_from": "OQMD"}, {"formula": "Na4NiTeO6", "space_group": "P-1", "share_of_atoms": 0.25, "formation_energy_eV_per_atom": -1.713}], "energy_above_that_mixture_meV_per_atom": 31}, "structure": {"cell": {"a": 5.292, "b": 9.154, "c": 5.177, "beta": 110.4}, "sites": [["Na", "2a", 0, 0, 0], ["Li", "2b", 0, 0.171, 0.5], ["Li", "2b", 0, 0.4958, 0.5], ["Li", "2b", 0, 0.8311, 0.5], ["Ni", "2a", 0, 0.6659, 0], ["Te", "2a", 0, 0.3325, 0], ["O", "4c", 0.2087, 0.4877, 0.2372], ["O", "4c", 0.2215, 0.3204, 0.7723], ["O", "4c", 0.2542, 0.6899, 0.764]], "relaxed_in": "r²SCAN+U (U = 2.4 eV on Ni)", "before_relaxation": {"source": "a calculated one from the Open Quantum Materials Database", "space_group": "C2", "cell": {"a": 5.244, "b": 9.044, "c": 5.122, "beta": 110.48}, "sites": [["Na", "2a", 0, 0, 0], ["Li", "2b", 0, 0.1617, 0.5], ["Li", "2b", 0, 0.5032, 0.5], ["Li", "2b", 0, 0.8354, 0.5], ["Ni", "2a", 0, 0.667, 0], ["Te", "2a", 0, 0.3324, 0], ["O", "4c", 0.2137, 0.4909, 0.2417], ["O", "4c", 0.2232, 0.3205, 0.7672], ["O", "4c", 0.2496, 0.6878, 0.7592]]}}, "notes_on_the_results": {"notes": ["The lowest orders that were compared lie within 1 meV per magnetic atom of each other, so in this method the crystal would order only below about 10 K, if at all, unless other pairs of spins couple more strongly.", "Through its 6 O, Na shares edges with 6 Li, 3 Ni and 3 Te, and corners with 6 Li. Through its 6 O, each Li shares edges with 2 Na, 6 Li, 2 Ni and 2 Te, and corners with 2 Na, 2 Ni and 2 Te. Through its 6 O, Ni shares edges with 3 Na, 6 Li and 3 Te, and corners with 6 Li. Through its 6 O, Te shares edges with 3 Na, 6 Li and 3 Ni, and corners with 6 Li.", "The formation energy is relative to bcc Na, bcc Li, Ni's fitted energy, trigonal Te and O₂'s fitted energy.", "Occupations of the d shells' natural orbitals, out of 1 for each spin, with U = 2.4 eV on Ni: Ni, majority 1.00 × 5 and minority 1.00 × 2, 0.99, 0.15 × 2."]}, "run_times": {"relaxation_and_ground_state": ["The learned potential PET-OMat, first guess at the structure, which DFT may not use (12 atoms): 13 s on 4 vCPUs (Intel Xeon).", "r²SCAN+U single point, 7 runs: from 14 s (12 atoms, 60 k-points, light settings) to 31 s (12 atoms, 100 k-points, spin-polarised) on 4 vCPUs (Intel Xeon), summing to 2.8 min.", "r²SCAN+U single point, 5 runs (spin-polarised): from 12 s (24 atoms, 32 k-points, light settings) to 38 s (12 atoms, 336 k-points) on 16 vCPUs (Intel Xeon), summing to 2.2 min.", "r²SCAN+U relaxation (12 atoms, 100 k-points, spin-polarised, 6 steps): 19 s on 16 vCPUs (Intel Xeon).", "r²SCAN+U single point with band energies, 3 runs (24 atoms, spin-polarised): from 19 s (32 k-points, bands at 14 k-points) to 2.7 min (168 k-points, bands at 155 k-points) on 16 vCPUs, summing to 3.5 min.", "r²SCAN+U+SOC single point with band energies (24 atoms, 32 k-points, bands at 14 k-points): 21 s on 16 vCPUs (AMD EPYC).", "Together these used 1.9 vCPU-hours."]}}